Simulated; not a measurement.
{"material": "amorphous Zr₀.₇Si₀.₃O₁.₇₁N₀.₁₉ on 4H-SiC", "family": "amorphous insulators on GaN and silicon carbide", "design": {"channel": "4H-SiC", "host": "Zr", "guest": "Si", "share": 0.3, "nitrogen": 0.1}, "what": "one periodic stack of amorphous Zr₀.₇Si₀.₃O₁.₇₁N₀.₁₉ and 4H-SiC(0001), with two interfaces", "formula": "Zr24C120H24N8O68Si130", "method": "Quenched from the melt with the learned potential PET-MAD, and partly relaxed in r²SCAN with the channel's inner planes held. The barriers use this stack's line-up, HSE06 edges for the channel, and dielectric-dependent PBE0 edges for the vibrating glass. The channel is two mirrored halves, whose backs are capped with hydrogen and face each other across a gap.", "check_against_measurements": {"summary": "Barriers for holes were compared with 18 photoemission values from three groups, mostly of simple oxides on GaN. A change of insulator within one group's values was 0.63 eV off, against 1.03 eV for predicting no change, but among the metal oxides alone it was hardly better than predicting no change. Barriers for electrons failed the same check (1.6 eV off, no better than no change), and oxynitrides, the interface's own dipole and the other properties are unchecked.", "properties": {"barrier for holes": {"bar": "missed, with an error in a change of 0.63 eV, where 0.5 was allowed and predicting no change gives 1.03", "least_change_taken_as_resolved": "0.65 eV"}}, "failed": {"barrier for electrons": "an error in a change of 1.63 eV, against a bar of 0.50 and 1.60 for predicting no change"}}, "known_limit": "Against 12 measured cases on GaN and SiC, ten of this method's conduction edges were within about 0.8 eV, as often high as low. MgO's was about 3 eV too low, and that of an oxide of Al and Ti 1.5 eV too high. So a change in the barrier for electrons between insulators was no better than predicting none.", "caveats": ["By our own rule, a cell is partly crystallised if its cations' strongest Bragg peak is over half a perfect crystal's. Glassy ones have 0.15 to 0.4 of it, and some lie between.", "The hybrid's gaps of these glasses can miss those of real films by about 2 eV either way. Silica's is 9.9 eV against a measured 8.9 (Afanas'ev and Stesmans, 2000), and MgO's barriers on GaN are 2.3 eV for holes and 0.1 for electrons, against a measured 1.2 and 2.8 (Supardan and colleagues, 2019)."], "quench_ps": 13.8, "partly_crystallised": false, "strongest_bragg_peak_of_the_cations": 0.285, "barriers_ev": {"electrons": 1.043, "holes": 1.502}, "r2scan_gap_at_one_k_point_ev": 2.613, "largest_force_left_ev_angstrom": 0.178, "structure_from_learned_potential": {"lattice_angstrom": [[9.228, 5.328, 0.0], [-9.228, 5.328, 0.0], [0.0, 0.0, 44.31]], "sites_fractional": [["Si", 0.9987, 0.5035, 0.6199], ["Si", 0.1665, 0.836, 0.6177], ["Si", 0.9966, 0.0002, 0.6186], ["Si", 0.1607, 0.3309, 0.6191], ["Si", 0.3323, 0.6665, 0.6187], ["Si", 0.3301, 0.1676, 0.6188], ["Si", 0.4974, 0.5015, 0.6188], ["Si", 0.6651, 0.835, 0.6184], ["Si", 0.4953, 0.9969, 0.6176], ["Si", 0.664, 0.3387, 0.6196], ["Si", 0.8354, 0.6719, 0.6197], ["Si", 0.8287, 0.168, 0.6184], ["C", 0.1658, 0.6672, 0.6047], ["C", 0.3328, 0.0024, 0.6043], ["C", 0.1633, 0.1666, 0.6044], ["C", 0.3289, 0.4982, 0.6052], ["C", 0.4981, 0.8327, 0.604], ["C", 0.4969, 0.3344, 0.6046], ["C", 0.6661, 0.6685, 0.6048], ["C", 0.8313, 0.0022, 0.6046], ["C", 0.6623, 0.1679, 0.6051], ["C", 0.8329, 0.5031, 0.6051], ["C", 0.9992, 0.836, 0.6042], ["C", 0.9967, 0.335, 0.6052], ["Si", 0.1662, 0.6663, 0.5619], ["Si", 0.3334, 0.0007, 0.5616], ["Si", 0.1661, 0.1667, 0.5618], ["Si", 0.3324, 0.4994, 0.5621], ["Si", 0.4997, 0.8331, 0.5615], ["Si", 0.4995, 0.3335, 0.562], ["Si", 0.6668, 0.6669, 0.562], ["Si", 0.8331, 0.0004, 0.5617], ["Si", 0.6659, 0.1671, 0.562], ["Si", 0.8333, 0.5007, 0.5622], ["Si", 0.9995, 0.8336, 0.5617], ["Si", 0.9994, 0.3338, 0.562], ["C", 0.1667, 0.5, 0.5476], ["C", 0.3333, 0.8333, 0.5476], ["C", 0.1667, 1.0, 0.5476], ["C", 0.3333, 0.3333, 0.5476], ["C", 0.5, 0.6667, 0.5476], ["C", 0.5, 0.1667, 0.5476], ["C", 0.6667, 0.5, 0.5476], ["C", 0.8333, 0.8333, 0.5476], ["C", 0.6667, 1.0, 0.5476], ["C", 0.8333, 0.3333, 0.5476], ["C", 0.0, 0.6667, 0.5476], ["C", 0.0, 0.1667, 0.5476], ["Si", 0.1667, 0.5, 0.5048], ["Si", 0.3333, 0.8333, 0.5048], ["Si", 0.1667, 1.0, 0.5048], ["Si", 0.3333, 0.3333, 0.5048], ["Si", 0.5, 0.6667, 0.5048], ["Si", 0.5, 0.1667, 0.5048], ["Si", 0.6667, 0.5, 0.5048], ["Si", 0.8333, 0.8333, 0.5048], ["Si", 0.6667, 1.0, 0.5048], ["Si", 0.8333, 0.3333, 0.5048], ["Si", 0.0, 0.6667, 0.5048], ["Si", 0.0, 0.1667, 0.5048], ["C", 0.1667, 0.6667, 0.4906], ["C", 0.3333, 0.0, 0.4906], ["C", 0.1667, 0.1667, 0.4906], ["C", 0.3333, 0.5, 0.4906], ["C", 0.5, 0.8333, 0.4906], ["C", 0.5, 0.3333, 0.4906], ["C", 0.6667, 0.6667, 0.4906], ["C", 0.8333, 0.0, 0.4906], ["C", 0.6667, 0.1667, 0.4906], ["C", 0.8333, 0.5, 0.4906], ["C", 0.0, 0.8333, 0.4906], ["C", 0.0, 0.3333, 0.4906], ["Si", 0.1667, 0.6667, 0.448], ["Si", 0.3333, 0.0, 0.448], ["Si", 0.1667, 0.1667, 0.448], ["Si", 0.3333, 0.5, 0.448], ["Si", 0.5, 0.8333, 0.448], ["Si", 0.5, 0.3333, 0.448], ["Si", 0.6667, 0.6667, 0.448], ["Si", 0.8333, 0.0, 0.448], ["Si", 0.6667, 0.1667, 0.448], ["Si", 0.8333, 0.5, 0.448], ["Si", 0.0, 0.8333, 0.448], ["Si", 0.0, 0.3333, 0.448], ["C", 1.0, 0.5, 0.4339], ["C", 0.1667, 0.8333, 0.4339], ["C", 0.0, 0.0, 0.4339], ["C", 0.1667, 0.3333, 0.4339], ["C", 0.3333, 0.6667, 0.4339], ["C", 0.3333, 0.1667, 0.4339], ["C", 0.5, 0.5, 0.4339], ["C", 0.6667, 0.8333, 0.4339], ["C", 0.5, 1.0, 0.4339], ["C", 0.6667, 0.3333, 0.4339], ["C", 0.8333, 0.6667, 0.4339], ["C", 0.8333, 0.1667, 0.4339], ["Si", 1.0, 0.5, 0.3912], ["Si", 0.1667, 0.8333, 0.3912], ["Si", 0.0, 0.0, 0.3912], ["Si", 0.1667, 0.3333, 0.3912], ["Si", 0.3333, 0.6667, 0.3912], ["Si", 0.3333, 0.1667, 0.3912], ["Si", 0.5, 0.5, 0.3912], ["Si", 0.6667, 0.8333, 0.3912], ["Si", 0.5, 1.0, 0.3912], ["Si", 0.6667, 0.3333, 0.3912], ["Si", 0.8333, 0.6667, 0.3912], ["Si", 0.8333, 0.1667, 0.3912], ["C", 0.1667, 0.6667, 0.3769], ["C", 0.3333, 0.0, 0.3769], ["C", 0.1667, 0.1667, 0.3769], ["C", 0.3333, 0.5, 0.3769], ["C", 0.5, 0.8333, 0.3769], ["C", 0.5, 0.3333, 0.3769], ["C", 0.6667, 0.6667, 0.3769], ["C", 0.8333, 0.0, 0.3769], ["C", 0.6667, 0.1667, 0.3769], ["C", 0.8333, 0.5, 0.3769], ["C", 0.0, 0.8333, 0.3769], ["C", 0.0, 0.3333, 0.3769], ["H", 0.1667, 0.6667, 0.3528], ["H", 0.3333, 0.0, 0.3528], ["H", 0.1667, 0.1667, 0.3528], ["H", 0.3333, 0.5, 0.3528], ["H", 0.5, 0.8333, 0.3528], ["H", 0.5, 0.3333, 0.3528], ["H", 0.6667, 0.6667, 0.3528], ["H", 0.8333, 0.0, 0.3528], ["H", 0.6667, 0.1667, 0.3528], ["H", 0.8333, 0.5, 0.3528], ["H", 0.0, 0.8333, 0.3528], ["H", 0.0, 0.3333, 0.3528], ["Si", 0.0087, 0.5067, 0.9992], ["Si", 0.1649, 0.8333, 0.0014], ["Si", 0.0025, 0.0011, 0.9992], ["Si", 0.1685, 0.3345, 0.9995], ["Si", 0.3386, 0.6676, 0.0031], ["Si", 0.3353, 0.1692, 0.9987], ["Si", 0.4999, 0.4989, 0.0003], ["Si", 0.6682, 0.8347, 0.0017], ["Si", 0.501, 0.9945, 0.9999], ["Si", 0.6635, 0.3308, 0.0002], ["Si", 0.8329, 0.6699, 0.9993], ["Si", 0.8385, 0.1703, 0.0001], ["C", 0.1703, 0.6693, 0.0151], ["C", 0.3357, 0.0012, 0.0127], ["C", 0.1685, 0.1669, 0.0135], ["C", 0.3341, 0.4986, 0.0149], ["C", 0.5036, 0.8349, 0.0163], ["C", 0.4999, 0.3326, 0.0147], ["C", 0.6669, 0.6672, 0.0142], ["C", 0.8365, 0.002, 0.0138], ["C", 0.6672, 0.1648, 0.0135], ["C", 0.8354, 0.501, 0.012], ["C", 0.9991, 0.8343, 0.0146], ["C", 0.0027, 0.3376, 0.0138], ["Si", 0.1668, 0.6667, 0.0574], ["Si", 0.334, 0.0006, 0.0564], ["Si", 0.1671, 0.1667, 0.0564], ["Si", 0.3333, 0.4992, 0.0572], ["Si", 0.5009, 0.834, 0.0579], ["Si", 0.4995, 0.3329, 0.0569], ["Si", 0.6667, 0.6667, 0.0569], ["Si", 0.8342, 0.0005, 0.0568], ["Si", 0.6665, 0.1661, 0.0566], ["Si", 0.8338, 0.5003, 0.0561], ["Si", 0.9994, 0.8336, 0.057], ["Si", 0.0005, 0.3344, 0.0567], ["C", 0.1667, 0.5, 0.0709], ["C", 0.3333, 0.8333, 0.0709], ["C", 0.1667, 1.0, 0.0709], ["C", 0.3333, 0.3333, 0.0709], ["C", 0.5, 0.6667, 0.0709], ["C", 0.5, 0.1667, 0.0709], ["C", 0.6667, 0.5, 0.0709], ["C", 0.8333, 0.8333, 0.0709], ["C", 0.6667, 1.0, 0.0709], ["C", 0.8333, 0.3333, 0.0709], ["C", 0.0, 0.6667, 0.0709], ["C", 0.0, 0.1667, 0.0709], ["Si", 0.1667, 0.5, 0.1136], ["Si", 0.3333, 0.8333, 0.1136], ["Si", 0.1667, 1.0, 0.1136], ["Si", 0.3333, 0.3333, 0.1136], ["Si", 0.5, 0.6667, 0.1136], ["Si", 0.5, 0.1667, 0.1136], ["Si", 0.6667, 0.5, 0.1136], ["Si", 0.8333, 0.8333, 0.1136], ["Si", 0.6667, 1.0, 0.1136], ["Si", 0.8333, 0.3333, 0.1136], ["Si", 0.0, 0.6667, 0.1136], ["Si", 0.0, 0.1667, 0.1136], ["C", 0.1667, 0.6667, 0.1279], ["C", 0.3333, 0.0, 0.1279], ["C", 0.1667, 0.1667, 0.1279], ["C", 0.3333, 0.5, 0.1279], ["C", 0.5, 0.8333, 0.1279], ["C", 0.5, 0.3333, 0.1279], ["C", 0.6667, 0.6667, 0.1279], ["C", 0.8333, 0.0, 0.1279], ["C", 0.6667, 0.1667, 0.1279], ["C", 0.8333, 0.5, 0.1279], ["C", 0.0, 0.8333, 0.1279], ["C", 0.0, 0.3333, 0.1279], ["Si", 0.1667, 0.6667, 0.1705], ["Si", 0.3333, 0.0, 0.1705], ["Si", 0.1667, 0.1667, 0.1705], ["Si", 0.3333, 0.5, 0.1705], ["Si", 0.5, 0.8333, 0.1705], ["Si", 0.5, 0.3333, 0.1705], ["Si", 0.6667, 0.6667, 0.1705], ["Si", 0.8333, 0.0, 0.1705], ["Si", 0.6667, 0.1667, 0.1705], ["Si", 0.8333, 0.5, 0.1705], ["Si", 0.0, 0.8333, 0.1705], ["Si", 0.0, 0.3333, 0.1705], ["C", 1.0, 0.5, 0.1846], ["C", 0.1667, 0.8333, 0.1846], ["C", 0.0, 0.0, 0.1846], ["C", 0.1667, 0.3333, 0.1846], ["C", 0.3333, 0.6667, 0.1846], ["C", 0.3333, 0.1667, 0.1846], ["C", 0.5, 0.5, 0.1846], ["C", 0.6667, 0.8333, 0.1846], ["C", 0.5, 1.0, 0.1846], ["C", 0.6667, 0.3333, 0.1846], ["C", 0.8333, 0.6667, 0.1846], ["C", 0.8333, 0.1667, 0.1846], ["Si", 1.0, 0.5, 0.2273], ["Si", 0.1667, 0.8333, 0.2273], ["Si", 0.0, 0.0, 0.2273], ["Si", 0.1667, 0.3333, 0.2273], ["Si", 0.3333, 0.6667, 0.2273], ["Si", 0.3333, 0.1667, 0.2273], ["Si", 0.5, 0.5, 0.2273], ["Si", 0.6667, 0.8333, 0.2273], ["Si", 0.5, 1.0, 0.2273], ["Si", 0.6667, 0.3333, 0.2273], ["Si", 0.8333, 0.6667, 0.2273], ["Si", 0.8333, 0.1667, 0.2273], ["C", 0.1667, 0.6667, 0.2415], ["C", 0.3333, 0.0, 0.2415], ["C", 0.1667, 0.1667, 0.2415], ["C", 0.3333, 0.5, 0.2415], ["C", 0.5, 0.8333, 0.2415], ["C", 0.5, 0.3333, 0.2415], ["C", 0.6667, 0.6667, 0.2415], ["C", 0.8333, 0.0, 0.2415], ["C", 0.6667, 0.1667, 0.2415], ["C", 0.8333, 0.5, 0.2415], ["C", 0.0, 0.8333, 0.2415], ["C", 0.0, 0.3333, 0.2415], ["H", 0.1667, 0.6667, 0.2657], ["H", 0.3333, 0.0, 0.2657], ["H", 0.1667, 0.1667, 0.2657], ["H", 0.3333, 0.5, 0.2657], ["H", 0.5, 0.8333, 0.2657], ["H", 0.5, 0.3333, 0.2657], ["H", 0.6667, 0.6667, 0.2657], ["H", 0.8333, 0.0, 0.2657], ["H", 0.6667, 0.1667, 0.2657], ["H", 0.8333, 0.5, 0.2657], ["H", 0.0, 0.8333, 0.2657], ["H", 0.0, 0.3333, 0.2657], ["O", 0.4324, 0.7098, 0.7318], ["Zr", 0.3346, 0.7193, 0.8834], ["O", 0.8191, 0.1726, 0.656], ["Zr", 0.4258, 0.24, 0.7367], ["O", 0.4479, 0.9585, 0.7657], ["Zr", 0.4337, 0.8156, 0.6882], ["O", 0.204, 0.2377, 0.8393], ["O", 0.0026, 0.8637, 0.829], ["N", 0.6844, 0.0665, 0.7951], ["O", 0.7682, 0.1893, 0.8489], ["O", 0.6854, 0.6922, 0.8289], ["O", 0.4984, 0.1188, 0.7162], ["Zr", 0.511, 0.3623, 0.9318], ["O", 0.1541, 0.4688, 0.7077], ["O", 0.3115, 0.1632, 0.6557], ["O", 0.1748, 0.9779, 0.8945], ["Zr", 0.8366, 0.9677, 0.9264], ["Zr", 0.1675, 0.1659, 0.6843], ["O", 0.0444, 0.5186, 0.8127], ["O", 0.9734, 0.1376, 0.7032], ["O", 0.3627, 0.6834, 0.9669], ["O", 0.2134, 0.0696, 0.7238], ["N", 0.0183, 0.1508, 0.9113], ["O", 0.8204, 0.6366, 0.7769], ["O", 0.8857, 0.0218, 0.8209], ["O", 0.6904, 0.8172, 0.766], ["O", 0.6895, 0.0162, 0.9137], ["O", 0.2814, 0.5701, 0.8445], ["Si", 0.4978, 0.8109, 0.948], ["O", 0.5037, 0.5048, 0.8679], ["O", 0.1407, 0.3136, 0.6566], ["N", 0.5902, 0.2716, 0.7699], ["O", 0.7922, 0.2589, 0.7133], ["O", 0.5373, 0.4076, 0.8173], ["Si", 0.6255, 0.5335, 0.8424], ["O", 0.1441, 0.3323, 0.7724], ["O", 0.9774, 0.6619, 0.918], ["O", 0.1621, 0.3346, 0.9633], ["O", 0.0011, 0.9997, 0.9622], ["O", 0.4879, 0.5357, 0.7558], ["Si", 0.0733, 0.9378, 0.7408], ["Zr", 0.1008, 0.1602, 0.8016], ["O", 0.6686, 0.8454, 0.6555], ["O", 0.2545, 0.7891, 0.708], ["N", 0.86, 0.8145, 0.9045], ["O", 0.0029, 0.5068, 0.6576], ["Zr", 0.0218, 0.716, 0.6853], ["O", 0.0107, 0.991, 0.7686], ["Zr", 0.4808, 0.9619, 0.8163], ["Zr", 0.2668, 0.7753, 0.7549], ["Zr", 0.0307, 0.8133, 0.87], ["O", 0.5075, 0.9688, 0.962], ["O", 0.6412, 0.3104, 0.9634], ["Zr", 0.6534, 0.1212, 0.7529], ["O", 0.1683, 0.8359, 0.654], ["O", 0.6923, 0.5204, 0.9162], ["O", 0.3368, 0.174, 0.9613], ["Si", 0.8195, 0.1327, 0.82], ["O", 0.3249, 0.2109, 0.7815], ["N", 0.1501, 0.7141, 0.8606], ["N", 0.658, 0.3451, 0.6584], ["O", 0.0421, 0.5351, 0.9616], ["Si", 0.1839, 0.6428, 0.83], ["O", 0.3274, 0.2953, 0.9074], ["O", 0.1453, 0.8209, 0.9649], ["O", 0.8464, 0.1785, 0.9631], ["O", 0.4735, 0.8791, 0.8559], ["Zr", 0.2824, 0.4699, 0.7397], ["O", 0.9898, 0.0024, 0.6562], ["Zr", 0.6362, 0.171, 0.6807], ["O", 0.347, 0.6753, 0.6556], ["O", 0.9674, 0.8647, 0.7113], ["Zr", 0.2923, 0.3976, 0.8686], ["Si", 0.5832, 0.6993, 0.7425], ["O", 0.2891, 0.7676, 0.8048], ["Zr", 0.6893, 0.1791, 0.9329], ["N", 0.8616, 0.337, 0.9096], ["Si", 0.1073, 0.69, 0.9411], ["Zr", 0.9804, 0.3364, 0.6871], ["Zr", 0.8334, 0.8095, 0.799], ["Si", 0.4789, 0.2562, 0.7998], ["O", 0.4541, 0.1312, 0.8238], ["O", 0.8947, 0.5589, 0.7135], ["O", 0.1138, 0.8252, 0.7558], ["Zr", 0.171, 0.1021, 0.9258], ["O", 0.611, 0.4168, 0.721], ["O", 0.1657, 0.5593, 0.7634], ["O", 0.573, 0.2322, 0.9029], ["O", 0.9778, 0.2685, 0.8094], ["O", 0.2482, 0.7468, 0.9216], ["O", 0.4923, 0.9859, 0.6558], ["Si", 0.83, 0.6718, 0.9255], ["Zr", 0.7468, 0.3335, 0.8739], ["O", 0.5029, 0.5065, 0.6556], ["O", 0.7579, 0.5129, 0.8555], ["Zr", 0.8096, 0.9245, 0.6901], ["O", 0.6554, 0.8381, 0.964], ["N", 0.8469, 0.6801, 0.6588], ["Zr", 0.7846, 0.4739, 0.752], ["O", 0.3147, 0.3305, 0.7132], ["O", 0.2105, 0.481, 0.8995], ["O", 0.6456, 0.9677, 0.7068], ["O", 0.8292, 0.6813, 0.9627], ["Si", 0.0391, 0.4135, 0.7843], ["O", 0.4925, 0.7546, 0.9149], ["Zr", 0.6624, 0.5243, 0.6812], ["O", 0.5006, 0.4884, 0.9641], ["O", 0.8873, 0.3622, 0.7663], ["O", 0.6663, 0.7103, 0.7102], ["Zr", 0.0479, 0.3425, 0.9264]]}, "structure_after_r2scan": {"lattice_angstrom": [[9.228, 5.328, 0.0], [-9.228, 5.328, 0.0], [0.0, 0.0, 44.31]], "sites_fractional": [["Si", 0.0007, 0.5028, 0.6185], ["Si", 0.1664, 0.8343, 0.6177], ["Si", 0.9981, 0.0003, 0.6189], ["Si", 0.1599, 0.3309, 0.6176], ["Si", 0.3337, 0.6659, 0.618], ["Si", 0.3277, 0.1681, 0.6194], ["Si", 0.4957, 0.4998, 0.6177], ["Si", 0.666, 0.8345, 0.6187], ["Si", 0.4963, 0.9957, 0.6177], ["Si", 0.6623, 0.3357, 0.6189], ["Si", 0.8345, 0.6678, 0.6204], ["Si", 0.8313, 0.1708, 0.6187], ["C", 0.1672, 0.6676, 0.6042], ["C", 0.3327, 0.0022, 0.605], ["C", 0.1627, 0.1659, 0.6039], ["C", 0.3288, 0.4979, 0.6042], ["C", 0.4995, 0.8326, 0.6038], ["C", 0.4958, 0.3331, 0.6042], ["C", 0.6667, 0.6677, 0.6051], ["C", 0.8321, 0.0027, 0.6051], ["C", 0.6628, 0.1664, 0.605], ["C", 0.8328, 0.5011, 0.6049], ["C", 0.9987, 0.834, 0.6047], ["C", 0.9966, 0.3351, 0.604], ["Si", 0.1666, 0.6665, 0.5617], ["Si", 0.3333, 0.0008, 0.5619], ["Si", 0.166, 0.1663, 0.5617], ["Si", 0.3323, 0.4993, 0.5616], ["Si", 0.5001, 0.8331, 0.5615], ["Si", 0.499, 0.3329, 0.5618], ["Si", 0.6673, 0.667, 0.5621], ["Si", 0.8332, 0.0007, 0.5621], ["Si", 0.6659, 0.1666, 0.5619], ["Si", 0.8332, 0.5004, 0.5621], ["Si", 0.9992, 0.8331, 0.562], ["Si", 0.9991, 0.3336, 0.5616], ["C", 0.1667, 0.5, 0.5476], ["C", 0.3333, 0.8333, 0.5476], ["C", 0.1667, 1.0, 0.5476], ["C", 0.3333, 0.3333, 0.5476], ["C", 0.5, 0.6667, 0.5476], ["C", 0.5, 0.1667, 0.5476], ["C", 0.6667, 0.5, 0.5476], ["C", 0.8333, 0.8333, 0.5476], ["C", 0.6667, 1.0, 0.5476], ["C", 0.8333, 0.3333, 0.5476], ["C", 0.0, 0.6667, 0.5476], ["C", 0.0, 0.1667, 0.5476], ["Si", 0.1667, 0.5, 0.5048], ["Si", 0.3333, 0.8333, 0.5048], ["Si", 0.1667, 1.0, 0.5048], ["Si", 0.3333, 0.3333, 0.5048], ["Si", 0.5, 0.6667, 0.5048], ["Si", 0.5, 0.1667, 0.5048], ["Si", 0.6667, 0.5, 0.5048], ["Si", 0.8333, 0.8333, 0.5048], ["Si", 0.6667, 1.0, 0.5048], ["Si", 0.8333, 0.3333, 0.5048], ["Si", 0.0, 0.6667, 0.5048], ["Si", 0.0, 0.1667, 0.5048], ["C", 0.1667, 0.6667, 0.4906], ["C", 0.3333, 0.0, 0.4906], ["C", 0.1667, 0.1667, 0.4906], ["C", 0.3333, 0.5, 0.4906], ["C", 0.5, 0.8333, 0.4906], ["C", 0.5, 0.3333, 0.4906], ["C", 0.6667, 0.6667, 0.4906], ["C", 0.8333, 0.0, 0.4906], ["C", 0.6667, 0.1667, 0.4906], ["C", 0.8333, 0.5, 0.4906], ["C", 0.0, 0.8333, 0.4906], ["C", 0.0, 0.3333, 0.4906], ["Si", 0.1667, 0.6667, 0.448], ["Si", 0.3333, 0.0, 0.448], ["Si", 0.1667, 0.1667, 0.448], ["Si", 0.3333, 0.5, 0.448], ["Si", 0.5, 0.8333, 0.448], ["Si", 0.5, 0.3333, 0.448], ["Si", 0.6667, 0.6667, 0.448], ["Si", 0.8333, 0.0, 0.448], ["Si", 0.6667, 0.1667, 0.448], ["Si", 0.8333, 0.5, 0.448], ["Si", 0.0, 0.8333, 0.448], ["Si", 0.0, 0.3333, 0.448], ["C", 1.0, 0.5, 0.4339], ["C", 0.1667, 0.8333, 0.4339], ["C", 0.0, 0.0, 0.4339], ["C", 0.1667, 0.3333, 0.4339], ["C", 0.3333, 0.6667, 0.4339], ["C", 0.3333, 0.1667, 0.4339], ["C", 0.5, 0.5, 0.4339], ["C", 0.6667, 0.8333, 0.4339], ["C", 0.5, 1.0, 0.4339], ["C", 0.6667, 0.3333, 0.4339], ["C", 0.8333, 0.6667, 0.4339], ["C", 0.8333, 0.1667, 0.4339], ["Si", 1.0, 0.5, 0.3912], ["Si", 0.1667, 0.8333, 0.3912], ["Si", 0.0, 0.0, 0.3912], ["Si", 0.1667, 0.3333, 0.3912], ["Si", 0.3333, 0.6667, 0.3912], ["Si", 0.3333, 0.1667, 0.3912], ["Si", 0.5, 0.5, 0.3912], ["Si", 0.6667, 0.8333, 0.3912], ["Si", 0.5, 1.0, 0.3912], ["Si", 0.6667, 0.3333, 0.3912], ["Si", 0.8333, 0.6667, 0.3912], ["Si", 0.8333, 0.1667, 0.3912], ["C", 0.1667, 0.6667, 0.3769], ["C", 0.3333, 0.0, 0.3769], ["C", 0.1667, 0.1667, 0.3769], ["C", 0.3333, 0.5, 0.3769], ["C", 0.5, 0.8333, 0.3769], ["C", 0.5, 0.3333, 0.3769], ["C", 0.6667, 0.6667, 0.3769], ["C", 0.8333, 0.0, 0.3769], ["C", 0.6667, 0.1667, 0.3769], ["C", 0.8333, 0.5, 0.3769], ["C", 0.0, 0.8333, 0.3769], ["C", 0.0, 0.3333, 0.3769], ["H", 0.1667, 0.6667, 0.3528], ["H", 0.3333, 0.0, 0.3528], ["H", 0.1667, 0.1667, 0.3528], ["H", 0.3333, 0.5, 0.3528], ["H", 0.5, 0.8333, 0.3528], ["H", 0.5, 0.3333, 0.3528], ["H", 0.6667, 0.6667, 0.3528], ["H", 0.8333, 0.0, 0.3528], ["H", 0.6667, 0.1667, 0.3528], ["H", 0.8333, 0.5, 0.3528], ["H", 0.0, 0.8333, 0.3528], ["H", 0.0, 0.3333, 0.3528], ["Si", 0.007, 0.5036, 0.9996], ["Si", 0.1646, 0.8303, 0.0005], ["Si", 0.0033, 0.9995, 0.999], ["Si", 0.1692, 0.334, 0.9998], ["Si", 0.3384, 0.6663, 0.0028], ["Si", 0.3344, 0.1659, 0.9981], ["Si", 0.4993, 0.4967, 1.0], ["Si", 0.6686, 0.8331, 0.0017], ["Si", 0.5014, 0.994, 0.9996], ["Si", 0.664, 0.3292, 0.9998], ["Si", 0.8328, 0.6678, 0.9995], ["Si", 0.8395, 0.1687, 0.9997], ["C", 0.1699, 0.6674, 0.0148], ["C", 0.3349, 0.9984, 0.0123], ["C", 0.1688, 0.1659, 0.0134], ["C", 0.3347, 0.4982, 0.0149], ["C", 0.5037, 0.834, 0.0161], ["C", 0.4999, 0.3304, 0.0142], ["C", 0.6667, 0.6654, 0.0141], ["C", 0.8369, 0.0005, 0.0136], ["C", 0.668, 0.1638, 0.0131], ["C", 0.8348, 0.4993, 0.0122], ["C", 0.0001, 0.8325, 0.0143], ["C", 0.0026, 0.3356, 0.0139], ["Si", 0.1668, 0.6665, 0.0572], ["Si", 0.3337, 1.0, 0.0561], ["Si", 0.1673, 0.1665, 0.0562], ["Si", 0.3334, 0.4991, 0.057], ["Si", 0.5008, 0.8339, 0.0577], ["Si", 0.4994, 0.3324, 0.0566], ["Si", 0.6665, 0.6662, 0.0568], ["Si", 0.8343, 0.0002, 0.0566], ["Si", 0.6666, 0.1658, 0.0564], ["Si", 0.8335, 0.4998, 0.0561], ["Si", 0.9998, 0.8334, 0.0567], ["Si", 0.0004, 0.334, 0.0566], ["C", 0.1667, 0.5, 0.0709], ["C", 0.3333, 0.8333, 0.0709], ["C", 0.1667, 1.0, 0.0709], ["C", 0.3333, 0.3333, 0.0709], ["C", 0.5, 0.6667, 0.0709], ["C", 0.5, 0.1667, 0.0709], ["C", 0.6667, 0.5, 0.0709], ["C", 0.8333, 0.8333, 0.0709], ["C", 0.6667, 1.0, 0.0709], ["C", 0.8333, 0.3333, 0.0709], ["C", 0.0, 0.6667, 0.0709], ["C", 0.0, 0.1667, 0.0709], ["Si", 0.1667, 0.5, 0.1136], ["Si", 0.3333, 0.8333, 0.1136], ["Si", 0.1667, 1.0, 0.1136], ["Si", 0.3333, 0.3333, 0.1136], ["Si", 0.5, 0.6667, 0.1136], ["Si", 0.5, 0.1667, 0.1136], ["Si", 0.6667, 0.5, 0.1136], ["Si", 0.8333, 0.8333, 0.1136], ["Si", 0.6667, 1.0, 0.1136], ["Si", 0.8333, 0.3333, 0.1136], ["Si", 0.0, 0.6667, 0.1136], ["Si", 0.0, 0.1667, 0.1136], ["C", 0.1667, 0.6667, 0.1279], ["C", 0.3333, 0.0, 0.1279], ["C", 0.1667, 0.1667, 0.1279], ["C", 0.3333, 0.5, 0.1279], ["C", 0.5, 0.8333, 0.1279], ["C", 0.5, 0.3333, 0.1279], ["C", 0.6667, 0.6667, 0.1279], ["C", 0.8333, 0.0, 0.1279], ["C", 0.6667, 0.1667, 0.1279], ["C", 0.8333, 0.5, 0.1279], ["C", 0.0, 0.8333, 0.1279], ["C", 0.0, 0.3333, 0.1279], ["Si", 0.1667, 0.6667, 0.1705], ["Si", 0.3333, 0.0, 0.1705], ["Si", 0.1667, 0.1667, 0.1705], ["Si", 0.3333, 0.5, 0.1705], ["Si", 0.5, 0.8333, 0.1705], ["Si", 0.5, 0.3333, 0.1705], ["Si", 0.6667, 0.6667, 0.1705], ["Si", 0.8333, 0.0, 0.1705], ["Si", 0.6667, 0.1667, 0.1705], ["Si", 0.8333, 0.5, 0.1705], ["Si", 0.0, 0.8333, 0.1705], ["Si", 0.0, 0.3333, 0.1705], ["C", 1.0, 0.5, 0.1846], ["C", 0.1667, 0.8333, 0.1846], ["C", 0.0, 0.0, 0.1846], ["C", 0.1667, 0.3333, 0.1846], ["C", 0.3333, 0.6667, 0.1846], ["C", 0.3333, 0.1667, 0.1846], ["C", 0.5, 0.5, 0.1846], ["C", 0.6667, 0.8333, 0.1846], ["C", 0.5, 1.0, 0.1846], ["C", 0.6667, 0.3333, 0.1846], ["C", 0.8333, 0.6667, 0.1846], ["C", 0.8333, 0.1667, 0.1846], ["Si", 1.0, 0.5, 0.2273], ["Si", 0.1667, 0.8333, 0.2273], ["Si", 0.0, 0.0, 0.2273], ["Si", 0.1667, 0.3333, 0.2273], ["Si", 0.3333, 0.6667, 0.2273], ["Si", 0.3333, 0.1667, 0.2273], ["Si", 0.5, 0.5, 0.2273], ["Si", 0.6667, 0.8333, 0.2273], ["Si", 0.5, 1.0, 0.2273], ["Si", 0.6667, 0.3333, 0.2273], ["Si", 0.8333, 0.6667, 0.2273], ["Si", 0.8333, 0.1667, 0.2273], ["C", 0.1667, 0.6667, 0.2415], ["C", 0.3333, 0.0, 0.2415], ["C", 0.1667, 0.1667, 0.2415], ["C", 0.3333, 0.5, 0.2415], ["C", 0.5, 0.8333, 0.2415], ["C", 0.5, 0.3333, 0.2415], ["C", 0.6667, 0.6667, 0.2415], ["C", 0.8333, 0.0, 0.2415], ["C", 0.6667, 0.1667, 0.2415], ["C", 0.8333, 0.5, 0.2415], ["C", 0.0, 0.8333, 0.2415], ["C", 0.0, 0.3333, 0.2415], ["H", 0.1667, 0.6667, 0.2657], ["H", 0.3333, 0.0, 0.2657], ["H", 0.1667, 0.1667, 0.2657], ["H", 0.3333, 0.5, 0.2657], ["H", 0.5, 0.8333, 0.2657], ["H", 0.5, 0.3333, 0.2657], ["H", 0.6667, 0.6667, 0.2657], ["H", 0.8333, 0.0, 0.2657], ["H", 0.6667, 0.1667, 0.2657], ["H", 0.8333, 0.5, 0.2657], ["H", 0.0, 0.8333, 0.2657], ["H", 0.0, 0.3333, 0.2657], ["O", 0.4473, 0.6901, 0.7311], ["Zr", 0.3343, 0.6961, 0.8834], ["O", 0.8276, 0.1886, 0.6563], ["Zr", 0.4483, 0.2336, 0.7366], ["O", 0.4706, 0.9327, 0.764], ["Zr", 0.4558, 0.8096, 0.6872], ["O", 0.2257, 0.2178, 0.8393], ["O", 0.0097, 0.8326, 0.8275], ["N", 0.7035, 0.0469, 0.7949], ["O", 0.7907, 0.1835, 0.8478], ["O", 0.6915, 0.6612, 0.8224], ["O", 0.4965, 0.0993, 0.7153], ["Zr", 0.5125, 0.3563, 0.9324], ["O", 0.1608, 0.388, 0.7081], ["O", 0.3069, 0.1699, 0.656], ["O", 0.1688, 0.9505, 0.8933], ["Zr", 0.8397, 0.9674, 0.9267], ["Zr", 0.1808, 0.202, 0.6861], ["O", 0.0577, 0.5004, 0.8096], ["O", 0.9704, 0.1175, 0.7034], ["O", 0.3636, 0.6834, 0.9666], ["O", 0.2206, 0.0859, 0.724], ["N", 0.0284, 0.1469, 0.9107], ["O", 0.8509, 0.621, 0.7716], ["O", 0.9056, 0.0051, 0.8212], ["O", 0.715, 0.809, 0.7639], ["O", 0.6979, 0.0209, 0.9122], ["O", 0.2873, 0.5468, 0.8432], ["Si", 0.4998, 0.8122, 0.9485], ["O", 0.519, 0.4903, 0.8647], ["O", 0.1365, 0.3179, 0.6544], ["N", 0.6155, 0.2559, 0.7684], ["O", 0.7907, 0.249, 0.7136], ["O", 0.5931, 0.3718, 0.8225], ["Si", 0.652, 0.5217, 0.8423], ["O", 0.1752, 0.3237, 0.7741], ["O", 0.9686, 0.6509, 0.9179], ["O", 0.1674, 0.3379, 0.9636], ["O", 0.0037, 0.9963, 0.962], ["O", 0.5147, 0.5247, 0.7565], ["Si", 0.0946, 0.9386, 0.7395], ["Zr", 0.1183, 0.1427, 0.8023], ["O", 0.6688, 0.842, 0.656], ["O", 0.273, 0.772, 0.7067], ["N", 0.8623, 0.8156, 0.9055], ["O", 0.0108, 0.5105, 0.6562], ["Zr", 0.0273, 0.7031, 0.6846], ["O", 0.0255, 0.9775, 0.7685], ["Zr", 0.4962, 0.9323, 0.8151], ["Zr", 0.2823, 0.7593, 0.7533], ["Zr", 0.0275, 0.7781, 0.8689], ["O", 0.5097, 0.9696, 0.9614], ["O", 0.6448, 0.3087, 0.9628], ["Zr", 0.6719, 0.0942, 0.7521], ["O", 0.1658, 0.8285, 0.6544], ["O", 0.6836, 0.5236, 0.9165], ["O", 0.3358, 0.1657, 0.9607], ["Si", 0.8381, 0.1157, 0.82], ["O", 0.3588, 0.2111, 0.7818], ["N", 0.155, 0.6904, 0.8586], ["N", 0.6533, 0.339, 0.6575], ["O", 0.0346, 0.5266, 0.9619], ["Si", 0.1947, 0.6216, 0.8282], ["O", 0.3339, 0.2729, 0.9057], ["O", 0.1467, 0.8148, 0.9635], ["O", 0.8501, 0.1758, 0.9626], ["O", 0.4777, 0.8482, 0.8548], ["Zr", 0.3094, 0.4583, 0.741], ["O", 0.9939, 0.001, 0.6561], ["Zr", 0.6367, 0.1694, 0.6805], ["O", 0.3502, 0.6723, 0.6547], ["O", 0.9815, 0.8479, 0.7119], ["Zr", 0.3081, 0.3802, 0.8675], ["Si", 0.6016, 0.687, 0.7421], ["O", 0.3003, 0.7433, 0.8028], ["Zr", 0.6999, 0.1827, 0.9318], ["N", 0.8764, 0.3352, 0.9077], ["Si", 0.0993, 0.6774, 0.9408], ["Zr", 0.9806, 0.351, 0.6886], ["Zr", 0.8542, 0.7865, 0.7958], ["Si", 0.5083, 0.2354, 0.7994], ["O", 0.4604, 0.0943, 0.8203], ["O", 0.964, 0.5285, 0.7128], ["O", 0.1526, 0.8383, 0.7538], ["Zr", 0.1694, 0.0791, 0.9242], ["O", 0.6472, 0.4075, 0.7191], ["O", 0.1784, 0.5384, 0.7595], ["O", 0.5928, 0.2388, 0.9009], ["O", 0.9973, 0.2498, 0.8086], ["O", 0.2318, 0.7152, 0.92], ["O", 0.4995, 0.9836, 0.6557], ["Si", 0.8265, 0.6703, 0.926], ["Zr", 0.7656, 0.3306, 0.8719], ["O", 0.4937, 0.5008, 0.6545], ["O", 0.7977, 0.5361, 0.8591], ["Zr", 0.8276, 0.9154, 0.6896], ["O", 0.657, 0.8377, 0.9638], ["N", 0.8407, 0.6653, 0.6602], ["Zr", 0.8131, 0.4482, 0.7491], ["O", 0.3731, 0.3474, 0.7108], ["O", 0.2304, 0.4677, 0.8987], ["O", 0.6592, 0.9584, 0.7077], ["O", 0.8294, 0.6779, 0.963], ["Si", 0.0593, 0.3928, 0.7828], ["O", 0.4958, 0.7611, 0.9152], ["Zr", 0.646, 0.5113, 0.6806], ["O", 0.4967, 0.4828, 0.9637], ["O", 0.9083, 0.33, 0.764], ["O", 0.676, 0.6963, 0.7091], ["Zr", 0.0625, 0.3398, 0.9258]]}, "definitions": "The barrier for holes is the channel's valence edge less the insulator's, and that for electrons is the insulator's conduction edge less the channel's. By our own rule, the glass's valence edge passes over one filled level for every 20 anions, which in oxides usually puts it 0.2 to 0.7 eV under the highest, and with nitrogen can put it further. Its conduction edge passes over up to as many empty levels that are spread over fewer than ten atoms.", "run_times": ["r²SCAN and HSE06 on the channel's crystal (8 atoms): 8 s on 16 vCPUs (Intel Xeon).", "melt, quench and vibrations of the glass with PET-MAD, 6 runs (105 atoms): 953 to 1,936 s each on 4 vCPUs (AMD EPYC, Intel Xeon).", "r²SCAN relaxation of the glass in the DFT code, 6 runs (105 atoms): 197 to 907 s each on 16 vCPUs (AMD EPYC, Intel Xeon).", "levels of the glass in the DFT code, once with HSE06 and twice with dielectric-dependent PBE0, 6 runs (105 atoms): 199 to 550 s each on 16 vCPUs (AMD EPYC, Intel Xeon).", "melt and quench of the insulator on the channel with PET-MAD, 10 runs (278 atoms): 1,479 to 4,851 s each on 16 vCPUs (AMD EPYC).", "r²SCAN relaxation of the stack in the DFT code, 10 runs (374 atoms): 189 to 527 s each on 16 vCPUs (AMD EPYC, Intel Xeon)."]}